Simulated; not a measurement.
{"formula": "ZnSiAs2", "space_group": "I-42d", "property": "relaxed structure and ground state", "method": {"name": "RPBE", "program": "dft", "in_general": "The crystal is relaxed with density functional theory in a plane-wave PAW code, using RPBE, a GGA functional, with spin. DFT starts from a learned potential's guess (PET-MAD or PET-OMat) where that lies near the starting structure, and from the starting structure too where the guess goes far. A few collinear magnetic orders are tried wherever a moment survives, and the relaxation keeps the starting symmetry unless such an order lowers it. All this is at 0 K, for perfectly ordered crystals, without zero-point energy, spin–orbit coupling, a Hubbard U or long-range dispersion forces."}, "values": {"volume_Å3_per_atom": 22.83, "density_g_per_cm3": 4.43, "formation_energy_eV_per_atom": -0.172, "band_gap_eV": 0.81, "least_direct_gap_eV": 0.81, "magnetic_order": "none"}, "structure": {"cell": {"a": 5.727, "c": 11.135}, "sites": [["Zn", "4a", 0, 0, 0], ["Si", "4b", 0, 0, 0.5], ["As", "8d", 0.2645, 0.25, 0.125]], "relaxed_in": "RPBE", "starting_structure": "a calculated one from the Materials Project", "before_relaxation": {"space_group": "I-42d", "cell": {"a": 5.607, "c": 10.939}, "sites": [["Zn", "4a", 0, 0, 0], ["Si", "4b", 0, 0, 0.5], ["As", "8d", 0.2628, 0.25, 0.125]]}}, "notes_on_the_results": {"notes": ["Relaxed ZnSiAs₂: space group I-42d, 8 atoms in the primitive cell, 22.83 Å³ per atom, 4.43 g/cm³", "Neighbours: Zn has 4 As at 2.51 Å [ZnAs₄ tetrahedron]. Si has 4 As at 2.41 Å [SiAs₄ tetrahedron]. As has 2 Si at 2.41 Å and 2 Zn at 2.51 Å. The shortest Zn–Zn distance is 3.99 Å, Zn–Si 3.99 Å and Si–Si 3.99 Å.", "Formation energy: −0.172 eV per atom, from hcp Zn (space group P6_3/mmc), Si (space group Fd-3m) and grey As (space group R-3m).", "Magnetism: no moments survive from a start with parallel spins.", "Band gap (RPBE): 0.81 eV, direct, at Γ."]}, "run_times": {"this_calculation": ["RPBE single point, 3 runs (8 atoms): from 9 s (200 k-points) to 12 s (256 k-points) on 4 vCPUs, summing to 32 s.", "RPBE relaxation, 2 runs (8 atoms): 14 s (5×5×5 k-mesh, 2 steps) and 20 s (75 k-points, 6 steps) on 4 vCPUs.", "RPBE single point with band energies, 2 runs (8 atoms, 147 k-points): 4 s (bands at 3 k-points) and 11 s (bands at 70 k-points) on 4 vCPUs (AMD EPYC).", "Together these used 5.4 vCPU-minutes."]}}